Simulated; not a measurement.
{"formula": "CaTe2O5", "space_group": "P2_1/c", "property": "the electronic and static permittivities, Born charges and optical vibrations at Γ", "method": {"name": "the dielectric response, starting from the crystal as relaxed in r²SCANh", "program": "our DFT code", "run_in": "r²SCANh", "by_quantity": ["birefringence: r²SCANh, of the electrons alone, at long wavelengths; in size", "refractive index: r²SCANh, of the electrons alone, at long wavelengths"], "in_general": "Perturbation theory gives the electronic permittivity and, except in most magnets, the Born charges. Where it can't take the ground state's functional, another stands in. Harmonic vibrations give the ions' part. Against measurements, r²SCAN's electronic permittivity was typically 5% off (HSE06's 2%), at worst 31% high or 66% low, and the top frequency 3%. Across 120 crystals, r²SCAN's static permittivity was typically 4% off below 20, and 21% above. Our DFT code gives the electrons' response and force constants. A repeat uses VASP. Our own scripts take slopes where runs give only forces or Berry phases, impose symmetry and sum rules, find the modes, and apply Gonze and Lee's formulas.", "caveats": ["Our DFT code calculated the response to a field and the vibrations at Γ by perturbation theory in r²SCANh, for the relaxed crystal. The force constants come from a coarser k-mesh than usual, and are corrected by the change that r²SCAN shows between the two. The field's k-mesh was a little too coarse. So the response is corrected by two thirds of the change that r²SCAN shows from that mesh to a converged one, since HSE06's electronic permittivity changed by about that share in our tests.", "Those differ slightly, which adds to the error of any difference between the runs, and can by itself fail a check."]}, "structure": {"cell": {"a": 9.448, "b": 5.729, "c": 11.067, "beta": 114.65}, "sites": [["Ca", "4e", 0.0221, 0.2013, 0.1395], ["Te", "4e", 0.2608, 0.6808, 0.2207], ["Te", "4e", 0.3493, 0.1422, 0.4899], ["O", "4e", 0.1176, 0.6423, 0.5866], ["O", "4e", 0.1385, 0.5124, 0.2844], ["O", "4e", 0.2055, 0.5215, 0.8453], ["O", "4e", 0.2254, 0.0861, 0.597], ["O", "4e", 0.4779, 0.6058, 0.0903]], "relaxed_in": "r²SCANh", "starting_structure": "a measured one from the Crystallography Open Database"}, "values": {"electronic_permittivity": 3.4, "static_permittivity": 12.2, "refractive_index": 1.844, "birefringence": 0.155, "lowest_optical_vibration_at_Γ_in_cm⁻¹": 55, "highest_vibration_at_Γ_without_the_longitudinal_shift_in_cm⁻¹": 814, "highest_vibration_at_Γ_with_the_longitudinal_shift_in_cm⁻¹": 814}, "notes_on_the_results": {"notes": ["Our DFT code calculated the response to a field and the vibrations at Γ by perturbation theory in r²SCANh, for the relaxed crystal. The force constants come from a coarser k-mesh than usual, and are corrected by the change that r²SCAN shows between the two. The field's k-mesh was a little too coarse. So the response is corrected by two thirds of the change that r²SCAN shows from that mesh to a converged one, since HSE06's electronic permittivity changed by about that share in our tests. Uncorrected, its mean is 3.39.", "Electronic permittivity ε∞, with the ions held: 3.17 along b, and from 3.28 to 3.75 in the plane of a and c, with a mean of 3.40. Well below the gap and above the vibrations, the mean gives a refractive index of 1.844, and the birefringence is 0.155.", "Born charges in e, as means over directions, with their range over an element's sites: Ca +2.62, Te +3.53 to +3.54, O −2.24 to −1.76.", "Static permittivity, with the ions free and the cell held: 9.56 along b, and from 8.17 to 18.9 in the plane of a and c, with a mean of 12.2. Of the 8.79 that the ions add to the mean, 1.74 comes from the vibration at 60 cm⁻¹ (kinetic energy 70% Te, 18% O and 11% Ca) and 0.76 from that at 259 cm⁻¹ (65% Ca, 19% O and 17% Te). The lowest vibration that adds 0.1 or more is at 56 cm⁻¹ (83% Te and 14% O), and adds 0.21. The polar vibrations' mean frequency, weighted by what each adds and taken over inverse squares, is 103 cm⁻¹.", "Optical vibrations at Γ, without the longitudinal shift, run from 55 to 814 cm⁻¹, and number 93. The lowest one's kinetic energy is 75% Te, 14% O and 11% Ca, and the highest one's 92% O. With the field that a long polar wave brings, the highest frequency in any direction is 814 cm⁻¹."]}, "run_times": {"this_calculation": ["Our DFT code, r²SCANh DFPT Γ-point phonons with their ground state (32 atoms, 9 k-points): 1.7 h on 32 vCPUs (Intel Xeon).", "Our DFT code, r²SCAN DFPT Γ-point phonons with their ground state, 2 runs (32 atoms): 74 s (9 k-points) and 2.0 min (16 k-points) on 16 vCPUs (Intel Xeon).", "Our DFT code, r²SCANh single point (32 atoms, 9 k-points): 23 s on 16 vCPUs (AMD EPYC).", "Our DFT code, r²SCANh DFPT permittivity and Born charges with their ground state (32 atoms, 9 k-points): 8.8 min on 32 vCPUs (Intel Xeon).", "Our DFT code, r²SCAN DFPT permittivity and Born charges with their ground state (32 atoms, 9 k-points): 3.2 min on 16 vCPUs (Intel Xeon).", "Our DFT code, r²SCAN DFPT permittivity and Born charges with their ground state (32 atoms, 16 k-points, 16-point k-mesh for the density and further k-points of its own for the field's response): 27 s on 16 vCPUs (AMD EPYC).", "Together these used 61 vCPU-hours."]}}